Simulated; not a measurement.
{"formula": "FeNbN", "space_group": "P4/nmm", "property": "plasma frequency and Fermi velocity", "method": {"name": "r²SCAN", "program": "The DFT code and BoltzTraP2 26.3.1", "known_error": "In our tests on 28 metals, its plasma frequencies missed the measured ones by 13% in the median and were mostly too high, most of all in the magnets Fe and FeSn, at 1.7 and 2.6 times the measured."}, "notes": ["BoltzTraP2 interpolated the bands from 276 irreducible k-points. The sums over the Fermi surface are at 300 K, without spin–orbit coupling. The plasma frequency is Drude's, unscreened. All electrons are taken to have one mean free path λ, which isn't calculated. Correlations that make electrons heavier are left out.", "These are the figures of the magnetic order that is given, and can change much with that order.", "The remaining notes are on the crystal's structure and ground state.", "r²SCAN can give a metal moments that are too large, or that the real one lacks, and can choose the wrong order.", "r²SCAN puts the magnetic metals Cr, Fe and Co too low in energy beside many of their compounds, so this crystal's energy above the hull may be too high."], "values": {"plasma_frequency_eV": 4.85, "rms_fermi_velocity_1e5_m_per_s": 6.11, "resistivity_times_mean_free_path_1e-16_ohm_m2": 13.7, "lowest_plasma_frequency_eV": 2.41, "highest_plasma_frequency_eV": 5.68, "resistivity_times_mean_free_path_along_best_axis_1e-16_ohm_m2": 10.3, "resistivity_times_mean_free_path_along_worst_axis_1e-16_ohm_m2": 41.4, "spin_polarisation_of_current_percent": -45}, "structure": {"origin_choice": 2, "cell": {"a": 3.03, "c": 7.279}, "sites": [["Fe", "2c", 0.25, 0.25, 0.0849], ["Nb", "2c", 0.25, 0.25, 0.6794], ["N", "2c", 0.25, 0.25, 0.3659]], "relaxed_in": "r²SCAN", "starting_structure": "a calculated one from the Alexandria database"}, "ground_state": {"method": "r²SCAN", "program": "dft", "energy_above_hull_meV_per_atom": 70, "magnetic_order": "ferromagnetic"}, "notes_on_the_results": {"notes": ["The plasma frequency is 5.68 eV in the ab plane and 2.41 along c, with a root mean square of 4.85.", "The resistivity times λ is 10.3 × 10⁻¹⁶ Ω m² in the ab plane and 41.4 along c, with a harmonic mean of 13.7.", "The mean plasma frequency is 2.55 eV for the majority spin and 4.12 eV for the minority spin, which add in squares. In these sums the two spins have 0.07 and 0.20 states per eV and atom, with root-mean-square velocities of 6.20 and 6.08 × 10⁵ m/s. With one relaxation time, the current's spin polarisation is 45%, in favour of the minority spin."]}, "run_times": {"this_property": ["r²SCAN single point with band energies (6 atoms, 1,296 k-points, bands at 126 k-points, spin-polarised): 17 s on 4 vCPUs (AMD EPYC).", "r²SCAN single point with band energies, 2 runs (6 atoms, 1,296 k-points, spin-polarised): 11 s (bands at 276 k-points) and 11 s (bands at 320 k-points) on 16 vCPUs (Intel Xeon).", "BoltzTraP2, band interpolation and Boltzmann transport, 2 runs (6 atoms, 8 bands): 15 s (276 irreducible k-points) and 17 s (126 irreducible k-points) on 4 vCPUs (AMD EPYC).", "Together these used 9.1 vCPU-minutes."]}}